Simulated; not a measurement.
{"formula": "Al4GeS7", "space_group": "Pmn2_1", "property": "Seebeck coefficient against doping and temperature", "of": {"carriers": "holes"}, "method": {"name": "Boltzmann equation at a constant relaxation time, on HSE06's bands with spin–orbit coupling, as our own script fitted them to its levels and r²SCAN's", "program": "The DFT code and BoltzTraP2 26.3.1", "known_error": "In our only tests with gaps over 1 eV in r²SCAN, on three oxides and TiCoSb, whose gaps reach 2.2 eV, it fell short of all 14 measured coefficients, typically by a third. Our checks add no k-points between the lines that a note describes, so a value can occasionally be off by several times what they show, above all where many bands cross near an edge, as in a supercell."}, "notes": ["Each mass is that of one parabolic band with as many holes and the same conductivity or Seebeck coefficient.", "The values without an axis are for grains of all orientations side by side.", "While one sign of carrier conducts, the coefficient depends on how the relaxation time changes with energy, and not on its length. The second set of values has scattering in proportion to the density of states, which in doped crystals missed measurements by more, nearly always falling short, and sometimes had the wrong sign.", "The highest power factor is sought among the dopings of 10¹⁷ to 10²¹ per cm³ that give the coefficient the carriers' own sign, and leave the Fermi level within 0.5 eV of the gap.", "Doping only moves the Fermi level in the static crystal's bands, which is crude at 10²¹ per cm³. Phonon drag and polarons are left out, and whether the crystal can be so doped or so heated isn't calculated.", "The remaining notes are on the crystal's structure and ground state.", "The gap in r²SCAN is typically 20 to 30% too narrow, by our tests."], "values": {"net_doping_per_cm3": [1e+18, 1e+19, 1e+20, 1e+21], "seebeck_coefficient_microvolt_per_K": {"300 K": [737, 539, 340, 140], "600 K": [773, 574, 376, 172], "900 K": [790, 592, 393, 190]}, "seebeck_coefficient_with_scattering_by_density_of_states_microvolt_per_K": {"300 K": [741, 543, 347, 160], "600 K": [786, 587, 388, 185], "900 K": [797, 599, 400, 195]}, "seebeck_coefficient_by_axis_microvolt_per_K": {"a": {"300 K": [707, 508, 310, 112], "600 K": [768, 570, 372, 178], "900 K": [811, 612, 414, 220]}, "b": {"300 K": [768, 569, 371, 170], "600 K": [798, 600, 400, 195], "900 K": [809, 610, 412, 207]}, "c": {"300 K": [736, 538, 339, 136], "600 K": [763, 564, 365, 158], "900 K": [774, 576, 377, 171]}}, "conductivity_over_relaxation_time_1e18_per_ohm_m_s": {"300 K": [0.007, 0.07, 0.7, 6.4], "600 K": [0.0058, 0.058, 0.58, 5.4], "900 K": [0.0049, 0.049, 0.49, 4.6]}, "conductivity_over_relaxation_time_by_axis_1e18_per_ohm_m_s": {"a": {"300 K": [0.004, 0.04, 0.39, 3.1], "600 K": [0.0028, 0.028, 0.28, 2.5], "900 K": [0.0025, 0.025, 0.24, 2.3]}, "b": {"300 K": [0.0043, 0.043, 0.44, 4.5], "600 K": [0.0045, 0.045, 0.45, 4.6], "900 K": [0.0042, 0.042, 0.42, 4.1]}, "c": {"300 K": [0.013, 0.13, 1.3, 12], "600 K": [0.01, 0.1, 1.0, 9.2], "900 K": [0.008, 0.08, 0.79, 7.2]}}, "fermi_level_below_the_valence_band_top_eV": {"300 K": [-0.17, -0.11, -0.05, 0.03], "600 K": [-0.38, -0.26, -0.14, 0.0], "900 K": [-0.6, -0.42, -0.24, -0.04]}, "conductivity_mass_in_electron_masses": {"300 K": [4.0, 4.0, 4.1, 4.4], "600 K": [4.8, 4.8, 4.9, 5.2], "900 K": [5.8, 5.8, 5.8, 6.2]}, "seebeck_mass_in_electron_masses": {"300 K": [6.6, 6.6, 6.5, 5.5], "600 K": [4.4, 4.3, 4.3, 3.7], "900 K": [3.3, 3.3, 3.3, 2.9]}, "highest_power_factor_over_relaxation_time_1e10_W_per_m_K2_s": {"300 K": 14, "600 K": 16, "900 K": 16}, "doping_at_that_power_factor_per_cm3": {"300 K": 6e+20, "600 K": 8e+20, "900 K": 9e+20}, "seebeck_coefficient_at_that_power_factor_microvolt_per_K": {"300 K": 184, "600 K": 193, "900 K": 197}, "gap_of_these_bands_eV": 3.63}, "structure": {"cell": {"a": 15.062, "b": 6.283, "c": 6.061}, "sites": [["Al", "4b", 0.1219, 0.1763, 0], ["Al", "4b", 0.2497, 0.3281, 0.4698], ["Ge", "2a", 0, 0.6766, 0.6667], ["S", "2a", 0, 0.324, 0.8476], ["S", "4b", 0.1165, 0.825, 0.9052], ["S", "4b", 0.1253, 0.1848, 0.3623], ["S", "4b", 0.2456, 0.3288, 0.8528]], "relaxed_in": "r²SCAN", "starting_structure": "a calculated one from the Alexandria database"}, "ground_state": {"method": "r²SCAN", "program": "dft", "energy_above_hull_meV_per_atom": 56, "magnetic_order": "none"}, "notes_on_the_results": {"notes": ["The bands are r²SCAN's, corrected by a fit to HSE06's own levels at 35 k-points. Near the edges the fit misses a point that is left out of it by about 5 meV, on average.", "The bands have a gap of 3.63 eV, against a gap of 3.02 eV in r²SCAN with spin–orbit coupling.", "The sums count the calculated bands' states within 1.2 eV of the band edges, with BoltzTraP2's limit on the Fermi function's argument (fd._FD_XMAX) set to 60. For the second set, our script finds the mean squared velocity at each energy in bins of 0.005 meV, on up to eight randomly shifted k-meshes.", "BoltzTraP2 interpolated the bands from 603 k-points that symmetry leaves distinct, and misses further points near the edges by about 1 meV. The crystal's lattice planes lie up to 15.1 Å apart, so each k-point near a band edge was put on a line of 16 across the zone, at right angles to those planes. As a check, the sums were repeated with lines of half as many, and with a Fourier series that is smoother from one line to the next, each time with other random shifts. That changes the given tables of Seebeck coefficients and conductivities by 3% or less, with a coefficient's size taken as at least 86 μV/K and at most 500."]}, "run_times": {"this_property": ["r²SCAN+SOC single point with band energies, 7 runs (24 atoms, 18 k-points): from 26 s (bands at 5 k-points) to 2.8 min (bands at 57 k-points) on 16 vCPUs, summing to 11 min.", "Gaussian-process model of a hybrid's correction to the bands, 3 runs: 1 to 2 s each on 4 vCPUs (AMD EPYC), summing to 4 s.", "HSE06+SOC single point with band energies, 2 runs (24 atoms, 8 k-points, light settings): 4.2 min (bands at 12 k-points) and 7.3 min (bands at 18 k-points) on 32 vCPUs (Intel Xeon).", "r²SCAN+SOC single point with band energies, 5 runs (24 atoms, 18 k-points): from 2.9 min (bands at 88 k-points) to 3.8 min (bands at 87 k-points) on 16 vCPUs (Intel Xeon), summing to 16 min.", "BoltzTraP2, band interpolation and Boltzmann transport, 3 runs (24 atoms, 36 bands): from 26 s (322 irreducible k-points) to 35 s (603 irreducible k-points) on 4 vCPUs (AMD EPYC), summing to 90 s.", "Together these used 13 vCPU-hours."]}}